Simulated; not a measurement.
{"formula": "BaAgBiS3", "space_group": "P2_1/m", "property": "band gap", "method": {"name": "HSE06, without phonons or spin–orbit coupling, but for the values that name the coupling", "program": "dft", "known_error": "In our tests on 56 compounds of Tl, Pb or Bi, HSE06 without spin–orbit coupling missed the measured gap by 0.5 eV on average, and was usually too wide."}, "notes": ["The change that spin–orbit coupling makes to the gap is from HSE06 made self-consistent with it.", "In our tests on 16 gaps under 4 eV, HSE06 with the coupling was 0.2 eV narrower than measured on average, and it can be 1 eV narrower in an ionic crystal.", "Coordinates of k are in the reciprocal axes of the conventional cell."], "structure": {"cell": {"a": 8.448, "b": 4.158, "c": 9.164, "beta": 105.39}, "sites": [["Ag", "2e", 0.0899, 0.25, 0.0905], ["Ba", "2e", 0.2024, 0.25, 0.7476], ["Bi", "2e", 0.6761, 0.25, 0.6563], ["S", "2e", 0.103, 0.25, 0.3761], ["S", "2e", 0.554, 0.25, 0.3436], ["S", "2e", 0.7582, 0.25, 0.9818]], "relaxed_in": "r²SCAN+rVV10", "starting_structure": "a calculated one from the Alexandria database"}, "values": {"band_gap_eV": 1.94, "gap_type": "indirect", "valence_top_at": "zone-boundary point k = (0, 0, 0.5)", "conduction_bottom_at": "zone-boundary point k = (0.5, 0, −0.5)", "least_direct_gap_eV": 1.99, "least_direct_gap_at": "zone-boundary point k = (0.5, 0, −0.5)", "band_gap_with_spin_orbit_eV": 1.36, "least_direct_gap_with_spin_orbit_eV": 1.41}, "ground_state": {"method": "r²SCAN+rVV10", "program": "dft", "energy_above_hull_meV_per_atom": 22, "band_gap_eV": 1.43, "band_gap_with_spin_orbit_eV": 0.88, "magnetic_order": "none"}, "run_times": {"this_property": ["HSE06 single point with band energies, 2 runs (12 atoms): 16 s (12 k-points, bands at 2 k-points) and 44 s (48 k-points, bands at 3 k-points) on 16 vCPUs (AMD EPYC).", "HSE06+SOC single point with band energies (12 atoms, 12 k-points, bands at 2 k-points): 1.7 min on 16 vCPUs (AMD EPYC).", "Together these used 43 vCPU-minutes."]}}